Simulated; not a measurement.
{"formula": "BaRh2Zn5", "space_group": "Immm", "property": "electric field gradients and quadrupole couplings", "method": {"name": "r²SCAN", "program": "dft", "known_error": "In our tests on 74 crystals, 83 quadrupole couplings of various elements lay typically 10% from the measured ones, and within 25% four times in five, though small ones can be far off."}, "notes": ["The gradients are for atoms at rest. Vzz is the tensor's principal value of largest size. A coupling is the size of eQVzz/h, for the isotope's tabulated quadrupole moment Q (Stone, IAEA, INDC(NDS)-0833, 2021). A site's number counts its element's sites in the structure's order."], "caution": "Some of these results are doubtful; see the notes after them.", "values": {"sites": {"Ba": {"Vzz_1e21_V_per_m2": -9.29, "asymmetry": 0.52, "isotope": "137Ba", "quadrupole_coupling_size_MHz": 53.0, "highest_NQR_line_MHz": 27.7}, "Rh": {"Vzz_1e21_V_per_m2": 1.26, "asymmetry": 0.45}, "Zn1": {"Vzz_1e21_V_per_m2": -11.6, "asymmetry": 0.01, "Vzz_axis": "along c (towards a neighbouring Rh)", "isotope": "67Zn", "quadrupole_coupling_size_MHz": 34.1, "highest_NQR_line_MHz": 10.2}, "Zn2": {"Vzz_1e21_V_per_m2": 7.46, "asymmetry": 0.25, "Vzz_axis": "along c", "isotope": "67Zn", "quadrupole_coupling_size_MHz": 22.0, "highest_NQR_line_MHz": 6.52}}}, "structure": {"cell": {"a": 4.202, "b": 7.324, "c": 10.422}, "sites": [["Ba", "2a", 0, 0, 0], ["Rh", "4j", 0.5, 0, 0.2679], ["Zn", "2d", 0.5, 0, 0.5], ["Zn", "8l", 0, 0.18, 0.3181]], "relaxed_in": "r²SCAN", "starting_structure": "a calculated one from the Alexandria database"}, "ground_state": {"method": "r²SCAN", "program": "dft", "energy_above_hull_meV_per_atom": 88, "magnetic_order": "none"}, "notes_on_the_results": {"notes": ["At Ba and Rh, a coarser mesh of k-points may change the gradient by up to a quarter, or by 0.04 × 10²¹ V/m² where it is small."]}, "run_times": {"this_property": ["r²SCAN single point with electric field gradients, 2 runs (8 atoms): 14 s (1,215 k-points) and 22 s (2,400 k-points) on 16 vCPUs (AMD EPYC)."]}}